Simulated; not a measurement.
{"formula": "Cu3Nb2O8", "space_group": "P-1", "property": "barrier to an ion's migration", "of": {"ion": "Cu", "charge": 2, "mechanism": "vacancy", "path": "the easiest"}, "method": {"name": "HSE06 in a supercell, on paths from nudged elastic bands in the learned potential PET-OMat", "program": "The DFT code, with UPET 0.3.1 and ASE 3.30 for the paths", "known_error": "In our tests on 21 barriers of charged defects in insulators, nearly all of them vacancies, HSE06 missed the measured one by 0.16 eV on average and was too low in 17, where r²SCAN missed by 0.13 eV; none of those tests was on a magnet."}, "notes": ["The barrier is the least energy, above the lowest form of one isolated vacancy, at which the hops that were found join into an endless path. The energy to make the vacancy, its binding to other defects, and zero-point motion are left out.", "The potential's own figures, the hops' lengths and the size corrections come from structures that the learned potential PET-OMat relaxed and DFT didn't. The potential was trained on PBE, and has no notion of charge.", "Each energy has its own size correction, for the strain between the defect and its periodic copies, which the potential finds in a cell of 312 atoms. By a sum over point charges, the charge's interaction with its copies makes the barrier too high by about 0.8 eV divided by the static permittivity, which wasn't calculated.", "HSE06 samples the supercell's whole zone with one special k-point.", "An element's sites are numbered in the order in which the structure lists them.", "The search follows a limited number of forms and hops, and can miss a lower path.", "Fixed settings of the search for hops, unless a run says otherwise: BFGS relaxes the defect's forms to 0.015 eV/Å or for 150 steps, whichever comes first. Each hop is first relaxed halfway along, in up to 5 of the roomiest ways past the atoms in between. Only hops that may bear on a barrier, and a few more, get a band, by one of those ways. Another way gets one only if its middle lies below that band's top, so a lower way can be missed. A band starts with 5 to 9 images between its ends, and has springs of 1 eV/Å² and the improved tangent. FIRE moves it to 0.3 eV/Å or for 25 steps, and then, with its top image climbing and looser limits for the others, to 0.04 eV/Å or for 80 steps. A band that passes a resting place is split there. A top image that hasn't settled is then moved on its own, by BFGS. A hop is given up if its ends relax to other places, if over 0.12 eV/Å is left on its top image, or if an atom jumps over 2.2 Å between images. In a larger cell BFGS relaxes each form and saddle to 0.01 eV/Å or for 110 steps, with a saddle kept from moving along its unstable mode, or along its band if none is found. It counts as lost there if its fastest atom's distance to one of its 4 nearest neighbours changes by over 0.3 Å. Any band still running 120 minutes into the search is stopped, and so is any relaxation at 180 minutes.", "Fixed settings of the denser bands in PET-OMat: up to 12 hops that still have no saddle, and may decide the easiest path or the barrier that was asked for, get such bands from two starts, and keep the lower. Those have 7 to 35 images between their ends, whatever number the run has set, and springs of 5 eV/Å². FIRE moves them whole for up to 250 steps, and only then do their top images climb, by BFGS. They are given up 220 minutes into the search, and in this potential the search's other two limits on time are 180 minutes longer than usual.", "Fixed settings of DFT's correction of a hop: it takes up to 10 quasi-Newton steps, which start from the potential's force constants and move no atom over 0.2 Å. They end once the next is predicted to change the energy by under 0.02 eV, or 0.06 after the last that is allowed, and that change is added. A saddle whose first forces reach 0.15 eV/Å (rms) is also tested by a step off it, if any step is left. HSE06 takes its own such steps after the semilocal functional's, from that one's geometry and force constants wherever it has settled the cell.", "The remaining notes are on the crystal's structure and ground state.", "r²SCAN can choose the wrong magnetic order, or give one to a crystal that really has none."], "caution": "Some of these results are doubtful; see the notes after them.", "values": {"barrier_eV": 0.87, "path_crosses_the_crystal": "along c", "hops_calculated_in_DFT": [{"between": "the split form on Cu2/Cu2 and the split form on Cu2/Cu2", "atoms_move_in_step": false, "atoms_move_by_Å": [3.14, 1.53, 1.51], "saddle_above_the_lowest_form_eV": 0.87}, {"between": "Cu2 and Cu2", "length_Å": 3.14, "saddle_above_the_lowest_form_eV": 0.87}], "energy_above_the_lowest_form_eV": {"Cu2": 0.0, "the split form on Cu2/Cu2": 0.04}, "neighbours_of_the_ion_that_moves_farthest": {"at_the_limiting_saddle": "2 O at 1.80 Å", "nearest_other_atom_there": "O at 2.40 Å", "nearest_O_there_had_they_not_moved": "1.43 Å", "nearest_O_when_it_is_on_its_lattice_site": "4 at 1.93 to 2.00 Å"}, "size_correction_in_the_barrier_eV": -0.05, "by_the_learned_potential_alone": {"barrier_eV": 0.73, "energies_along_the_limiting_hop_without_size_correction_eV": [0.11, 0.35, 0.6, 0.78, 0.55, 0.36, 0.11], "limiting_hop_bows_by_Å": 0.0}}, "structure": {"cell": {"a": 5.185, "b": 5.467, "c": 6.037, "alpha": 73.08, "beta": 82.57, "gamma": 66.14}, "sites": [["Cu", "1a", 0, 0, 0], ["Cu", "2i", 0.4613, 0.0685, 0.24], ["Nb", "2i", 0.2202, 0.542, 0.6538], ["O", "2i", 0.1711, 0.3112, 0.4008], ["O", "2i", 0.2384, 0.2021, 0.8987], ["O", "2i", 0.2655, 0.7448, 0.833], ["O", "2i", 0.3621, 0.7379, 0.3689]], "relaxed_in": "r²SCAN", "starting_structure": "a calculated one from the Materials Project"}, "ground_state": {"method": "r²SCAN", "program": "dft", "energy_above_hull_meV_per_atom": 28, "magnetic_order": "antiferromagnetic"}, "notes_on_the_results": {"notes": ["The supercell has 78 atoms and repeats every 9.0 Å, with the crystal's lattice held. The vacancy is made by removing Cu²⁺, against a uniform background charge, so no polaron goes with it. The lattice is r²SCAN's, and HSE06's own could give another barrier. The potential has no notion of charge, so its own energies may be those of another charge.", "As the potential relaxes it, without DFT, the vacancy is lowest at Cu2. It is 0.09 eV higher when split, with one Cu between two empty sites, Cu2 and Cu2, that lie 3.05 Å apart (that Cu has 4 O at 1.87 to 1.99 Å); and 0.66 eV higher at Cu1.", "For comparison, r²SCAN by the DFT code puts the limiting saddle 0.80 eV above the same form of the vacancy, with the same correction for the cell's size, where HSE06 has 0.87.", "The supercell's net moment is 1.0 μB with the vacancy at rest, and 1.0 at the saddle, where the moving Cu has 0.7. Each was started from one pattern of spins, and other states of the spins or orbitals, which weren't searched, could shift the barrier. Hops that differ only in the spins of their two sites count as one, so another of them may be lower.", "On the vacancy as r²SCAN had relaxed it, HSE06 found forces of 0.41 eV/Å (rms), and took 1 step, which moved atoms by up to 0.05 Å. On the saddle as r²SCAN had relaxed it, HSE06 found forces of 0.41 eV/Å (rms), and took 1 step, which moved atoms by up to 0.06 Å.", "Of 32 candidate hops, the potential has a finished band for 19. With no correction for the cell's size, it has the limiting hop's top at 0.78 eV. The lowest hops that this calculation left to the potential are one from Cu2 to the split form on Cu2/Cu2, of 1.51 Å, with its top at 0.37 eV; one from Cu2 to Cu1, of 3.15 Å, at 1.14 eV; one from Cu2 to Cu1, of 4.53 Å, at 1.19 eV. Those with no finished band include one from Cu2 to the split form on Cu2/Cu2, in which 2 atoms move, by 5.82 and 1.51 Å, whose roughly relaxed middle lies at 1.59 eV.", "HSE06's barrier was sought only for the easiest path. In the semilocal functional, the easiest path takes 0.80 eV, and joining hops into one network in all three directions takes 1.26 eV, by a calculation that rests partly on structures which only the potential relaxed.", "For such a defect a potential can be much farther from DFT than for a simple ion in a salt. To the potential this lattice is squeezed, with a mean pressure of 5.3 GPa, which can shift its own values. PET-OMat takes no spins as input, and learned mostly from parallel ones.", "In the supercell the potential has 0.78 eV for the saddle that limits its own easiest path, and on the same structures, with no atom moved, a second potential, MACE-MPA-0, has 0.64 eV.", "The remaining notes are on the crystal's structure and ground state.", "Without a U, the gap in r²SCAN of a compound with moments on an open d shell can be several times too narrow."]}, "run_times": {"this_property": ["PBEsol+U single point, 2 runs (26 atoms, 12 k-points, spin-polarised): 12 s each on 4 vCPUs (AMD EPYC).", "PBEsol+U search for the lowest filling of the orbitals (26 atoms, 12 k-points, spin-polarised, light settings): 13 s on 4 vCPUs (AMD EPYC).", "HSE06 single point, 12 runs (spin-polarised): from 23 s (26 atoms, 8 k-points) to 2.0 min (77 atoms, 1 k-point, charged cell) on 16 vCPUs (AMD EPYC), summing to 20 min.", "r²SCAN single point, 4 runs (spin-polarised): from 14 s (26 atoms, 8 k-points) to 58 s (77 atoms, 1 k-point, charged cell) on 4 vCPUs (AMD EPYC), summing to 3.0 min.", "The learned potential PET-OMat, relaxations and nudged elastic bands for a vacancy's hops, then single points of the smaller cell in MACE-MPA-0 (77 atoms, at least 19 paths, minima and saddles relaxed again with 311 atoms): 41 min on 16 vCPUs (AMD EPYC).", "The learned potential PET-OMat, finite-difference Hessian to precondition DFT's steps, 4 runs (77 atoms): 39 to 56 s each on 4 vCPUs, summing to 3.3 min.", "r²SCAN single point, 11 runs (77 atoms, 1 k-point, spin-polarised, charged cell): 34 to 68 s each on 4 vCPUs, summing to 9.8 min.", "Together these used 17 vCPU-hours."]}}